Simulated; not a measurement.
{"formula": "ZrTi2Co2", "space_group": "I4/mmm", "property": "relaxed structure and formation energy", "method": {"name": "r²SCAN", "program": "dft", "known_error": "On alloys and other crystals with few anions or none in our tests, it missed measured formation enthalpies by 0.05 eV per atom and volumes by 1.5% on average. Its competing phases and elements may have used any of our builds. Put on one zero, their energies agreed within 0.13 meV per atom in nine of ten, but about one magnetic run in fifty ended in another state."}, "notes": ["A learned potential took the relaxation's first steps, and DFT finished it. No distortion of lower symmetry was looked for, except any that an order of spins or orbitals brings, so the crystal may be unstable against one.", "The hull is built from a list of measured and predicted phases of these elements, in the same method. Most of those were relaxed by a learned potential and then loosely by DFT, which in a few left the potential's cell as it was.", "In our tests the cohesive energies of 22 transition metals missed by 0.4 eV per atom on average, and a compound carries its elements' errors in proportion.", "The states at the Fermi level are averaged over about 0.1 eV.", "The formation energy is relative to ω-Zr (lower in r²SCAN than its usual form), ω-Ti (lower in r²SCAN than its usual form) and ferromagnetic fcc Co (lower in r²SCAN than its usual form).", "Our list of phases has no other structure of this formula, so none was compared.", "r²SCAN puts the magnetic metals Cr, Fe and Co too low in energy beside many of their compounds, so one that has been made can seem unstable, most of all where that element is among its competing phases. In our tests, the formation energies of CoSb, Co₂P, Zr₂Co, HfCo₂, FeGe, FeSi and Cr₃Si lay about 0.1 to 0.2 eV per atom above measured ones, but those of Pt's alloys with Cr or Fe (CrPt₃, FePt, FePt₃ and Fe₃Pt) lay about as far below."], "structure": {"cell": {"a": 4.057, "c": 9.509}, "sites": [["Zr", "2a", 0, 0, 0], ["Ti", "4d", 0, 0.5, 0.25], ["Co", "4e", 0, 0, 0.3864]], "relaxed_in": "r²SCAN", "before_relaxation": {"source": "a calculated one from the Open Quantum Materials Database", "space_group": "I4/mmm", "cell": {"a": 4.042, "c": 9.628}, "sites": [["Zr", "2a", 0, 0, 0], ["Ti", "4d", 0, 0.5, 0.25], ["Co", "4e", 0, 0, 0.3856]]}}, "values": {"formation_energy_eV_per_atom": -0.161, "energy_above_hull_meV_per_atom": 166, "cohesive_energy_eV_per_atom": 5.06, "band_gap_eV": 0.0, "states_at_fermi_level_per_eV_per_atom": 0.68, "unenhanced_sommerfeld_coefficient_mJ_per_K2_per_mol_of_atoms": 1.61, "density_g_per_cm3": 6.47, "volume_Å3_per_atom": 15.65, "magnetic_order": "none", "dimensions_of_bonding": 3, "is_polar": false, "nearest_neighbours_Å": {"Co–Co": 2.16, "Ti–Co": 2.41, "Zr–Co": 3.07}, "neighbours": {"Zr": "8 Co at 3.07 Å and 8 Ti at 3.12 Å", "Ti": "4 Co at 2.41 Å, 4 Ti at 2.87 Å and 4 Zr at 3.12 Å [distorted cuboctahedron]", "Co": "1 Co at 2.16 Å, 4 Ti at 2.41 Å and 4 Zr at 3.07 Å"}, "lowest_mixture_of_other_formulas": [{"formula": "TiCo", "space_group": "Pm-3m", "share_of_atoms": 0.8, "formation_energy_eV_per_atom": -0.408, "structure_is_from": "the Materials Project"}, {"formula": "Zr", "share_of_atoms": 0.2}], "energy_above_that_mixture_meV_per_atom": 166}, "notes_on_the_results": {"notes": ["No lower state came from starting with parallel or opposed spins."]}, "run_times": {"relaxation_and_ground_state": ["The learned potential PET-OMat, first guess at the structure, which DFT may not use (5 atoms): 8 s on 4 vCPUs (Intel Xeon).", "r²SCAN single point, 16 runs: from 3 s (5 atoms, 512 k-points, light settings) to 42 s (10 atoms, 216 k-points, spin-polarised, light settings) on 4 vCPUs, summing to 3.2 min.", "r²SCAN single point (10 atoms, 256 k-points, spin-polarised, light settings): 13 s on 16 vCPUs (Intel Xeon).", "r²SCAN relaxation (5 atoms, 512 k-points, 5 steps): 7 s on 4 vCPUs (AMD EPYC).", "r²SCAN single point with band energies (5 atoms, 576 k-points, bands at 284 k-points): 8 s on 4 vCPUs (AMD EPYC).", "Together these used 18 vCPU-minutes."]}}